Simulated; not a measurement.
{"material": "amorphous SiO₂/largely crystalline HfO₂ with an oxide layer of 75% Ta and 25% Lu", "family": "dipole layers between amorphous silica and largely crystalline hafnia", "design": {"dopant": "Lu", "codopant": "Ta", "share": 75}, "added_cations_1e14_per_cm2": {"Lu": 1.81, "Ta": 5.44}, "method": "Learned potentials made this structure. NEP89 quenched the two films, and PET-MAD relaxed them, and then, with every mass set to 25 u, melted the middle of the stack at 5000 K, held it at 3200 K for 4.5 ps, cooled it to 1400 K in 9 ps and then to 100 K, and relaxed it. r²SCAN at 500 eV (PAW, Γ point, dipole correction) then relaxed it for up to 12 steps, towards 0.12 eV/Å. Atoms tagged 0 stayed where the potentials put them, and those tagged 2 moved as one body. The undoped stacks' and crystalline oxides' values were calculated beforehand in the DFT code, with the same PAW files. A threshold shift is the vacuum step of a blank, which is the same stack with a layer of HfO₂, less this stack's.", "check_against_measurements": "This method missed its check: for six elements, differences between mean shifts were 0.32 V off, where 0.25 was allowed and predicting no change gives 0.44. That supports a large change's direction, and not its size. The other quantities are unchecked. No measured shift was compared for Lu.", "limits": "There is no silicon channel, gate metal or fixed charge, and the layer was put at the interface by hand. The potentials have no explicit long-range electrostatics. PET-MAD's energies favour large dipoles more than r²SCAN's do, so it probably exaggerates differences between layers. The slab's free faces can set its gap. The melt's height is fixed by an assumed volume for each oxide, which the added thickness mostly repeats.", "note": "This is one small glass. Its step scatters from glass to glass by 0.6 to 1.2 V, depending on the layer, so only the mean of many is a prediction. A state's shares are as the DFT code divides it among the atoms, and another division would give other shares.", "zero_of_the_shifts": "The blank only adds HfO₂ to HfO₂, which should shift nothing, yet its vacuum step lies 0.26 ± 0.05 V from that of the stack with no layer, for an unknown cause. So the zero of these shifts is unsure by about that much, and those from the blank were mostly more negative than the measured ones.", "threshold_shift_of_all_cells_V": {"mean": 0.035, "standard_error": 0.078, "cells": 127, "mean_from_the_stack_with_no_layer": 0.296}, "r2SCAN": {"vacuum_step_hafnia_less_silica_eV": -1.095, "slab_gap_eV": 4.178, "highest_filled_state_shares": {"O": 0.85, "Si": 0.0, "Hf": 0.03, "Ta": 0.01, "Lu": 0.12}, "lowest_empty_state_shares": {"O": 0.35, "Si": 0.04, "Hf": 0.04, "Ta": 0.57, "Lu": 0.0}, "threshold_shift_V": -0.32, "largest_force_left_eV_per_angstrom": 0.691, "dopants": {"Lu": {"effective_coordination_number": 5.36, "oxygen_bond_angstrom": 2.206, "share_of_its_oxygens_on_Si": 0.2, "share_of_its_oxygens_on_Hf": 0.7}, "Ta": {"effective_coordination_number": 4.61, "oxygen_bond_angstrom": 1.91, "share_of_its_oxygens_on_Si": 0.42, "share_of_its_oxygens_on_Hf": 0.42}}, "Si_O_Si_bridges": 41, "oxygens_on_one_Si": 14, "O_O_bonds": 0}, "structure_from_the_learned_potentials": {"cell_angstrom": [10.5, 10.5, 30.0], "elements": "O O O O O Si Si O Si Si Si O Si Si O O O Si O Si Si O O Si Si Si O O O O O Si O O O O O O O O Si O O O Si O O O O O O O O Si O O O Si Si O Si Si Si O Si O Si O O O O O Hf O O O Hf O Hf O O O O O O O Hf O O O Hf Hf O O O O Hf O O O O O O Hf Hf O Hf O Hf O O Hf O O Hf Hf O O Hf O Hf O Hf O Hf O Hf O O Hf O Hf O O Hf O O O O O O O Hf Hf O O Ta O Ta O Ta Lu Lu O O O O O O O O O Ta Ta O O O Ta O O", "tags": "10101100000011110010110100110001001100111010000101011100101101001011011021122222121211221221222121211111111222211122211221121112221212122121121111111111111111111111111111", "positions_angstrom": [[9.292, 7.404, 10.583], [6.463, 9.793, 5.495], [8.162, 6.02, 12.602], [7.145, 3.904, 5.876], [10.468, 2.581, 17.412], [9.399, 0.752, 9.289], [5.062, 9.721, 6.333], [4.737, 3.018, 6.419], [2.286, 0.317, 6.413], [1.471, 7.931, 7.682], [6.609, 5.971, 8.768], [3.157, 4.156, 8.149], [1.109, 2.766, 16.315], [8.451, 6.06, 11.028], [1.17, 8.02, 9.293], [3.341, 6.604, 18.546], [5.326, 6.929, 8.394], [5.747, 4.28, 6.611], [2.342, 6.386, 15.367], [3.699, 2.698, 7.609], [0.039, 8.434, 10.424], [5.183, 2.851, 11.23], [3.79, 0.089, 5.777], [6.022, 2.6, 12.596], [8.681, 3.822, 6.444], [6.807, 9.943, 8.762], [10.02, 9.948, 10.094], [1.6, 2.832, 13.241], [4.597, 8.189, 6.223], [6.177, 4.528, 8.162], [0.676, 4.201, 8.788], [4.066, 2.052, 10.369], [8.748, 3.639, 8.064], [8.982, 10.395, 5.556], [0.472, 3.94, 15.321], [6.964, 6.045, 10.328], [1.889, 9.407, 7.124], [8.011, 6.479, 8.048], [9.8, 2.174, 9.982], [7.769, 0.66, 9.273], [2.179, 4.202, 9.452], [4.516, 2.015, 8.828], [2.623, 0.352, 13.586], [9.978, 0.842, 7.772], [9.97, 1.032, 6.156], [5.452, 10.163, 7.872], [8.366, 7.775, 5.733], [0.588, 5.514, 13.336], [2.732, 6.909, 7.43], [1.01, 8.156, 11.742], [0.962, 0.732, 5.549], [10.419, 0.75, 13.289], [4.013, 0.49, 10.843], [0.458, 3.972, 13.614], [9.45, 2.54, 5.797], [2.49, 1.681, 7.286], [6.599, 3.95, 13.219], [7.912, 9.303, 6.074], [4.829, 9.603, 11.158], [6.145, 9.405, 10.193], [9.066, 6.73, 6.788], [7.247, 5.346, 13.785], [4.341, 6.862, 7.084], [4.889, 5.607, 6.179], [1.334, 1.32, 13.816], [9.337, 5.275, 6.106], [9.721, 3.684, 9.354], [3.816, 8.319, 10.888], [0.046, 7.358, 7.118], [2.395, 5.563, 10.347], [9.228, 4.736, 10.479], [7.828, 9.237, 7.708], [9.533, 9.391, 22.965], [1.219, 0.221, 19.122], [1.214, 1.409, 15.43], [0.146, 0.641, 22.685], [6.865, 7.641, 24.056], [5.713, 2.391, 24.495], [4.274, 2.389, 22.976], [2.905, 9.383, 24.438], [3.882, 9.519, 20.873], [0.461, 5.892, 24.501], [6.315, 4.124, 17.184], [5.714, 5.894, 24.495], [8.982, 7.933, 19.192], [6.764, 2.21, 20.724], [6.865, 4.142, 24.061], [2.904, 5.886, 24.449], [9.149, 5.792, 20.678], [0.147, 4.139, 22.688], [9.53, 2.391, 22.968], [3.13, 7.754, 20.201], [2.868, 0.64, 22.49], [5.394, 4.139, 22.679], [2.905, 2.382, 24.454], [1.14, 7.899, 19.894], [9.532, 5.891, 22.964], [4.129, 1.296, 18.389], [0.462, 2.388, 24.505], [9.536, 9.992, 17.008], [6.693, 5.431, 19.866], [3.502, 9.201, 18.414], [9.104, 7.748, 15.212], [3.087, 0.796, 20.052], [8.304, 3.857, 16.778], [0.669, 7.657, 17.373], [7.435, 7.389, 20.322], [5.395, 7.637, 22.67], [4.276, 5.887, 22.975], [2.871, 7.627, 22.489], [8.152, 2.395, 24.433], [5.249, 5.857, 18.366], [4.941, 1.084, 15.987], [3.945, 5.924, 20.876], [1.613, 7.636, 24.074], [1.612, 4.136, 24.081], [8.121, 4.141, 22.476], [7.004, 9.297, 20.951], [2.964, 4.099, 20.337], [8.121, 0.645, 22.476], [6.862, 0.642, 24.058], [9.5, 2.63, 20.931], [10.432, 1.946, 19.322], [8.152, 9.392, 24.426], [10.438, 6.215, 19.106], [1.288, 4.982, 19.686], [4.482, 2.907, 17.052], [2.869, 4.129, 22.497], [0.462, 9.389, 24.502], [4.278, 9.388, 22.967], [5.909, 6.223, 14.061], [1.614, 0.637, 24.076], [3.966, 9.296, 15.617], [0.149, 7.642, 22.68], [7.828, 3.854, 20.426], [5.714, 9.391, 24.488], [8.153, 5.895, 24.428], [9.618, 5.376, 17.416], [8.123, 7.639, 22.473], [2.518, 3.116, 16.931], [4.035, 2.381, 20.903], [5.392, 0.641, 22.674], [5.062, 10.09, 17.49], [10.476, 9.22, 18.609], [8.331, 2.315, 15.409], [1.713, 2.424, 20.077], [4.348, 0.114, 14.285], [8.194, 5.102, 15.082], [8.31, 9.274, 15.796], [6.612, 9.111, 16.506], [4.154, 5.834, 14.83], [2.82, 7.792, 16.899], [0.038, 6.231, 15.502], [9.231, 0.228, 19.705], [9.566, 3.265, 13.171], [3.394, 6.457, 12.969], [8.5, 3.145, 18.699], [4.767, 6.577, 16.459], [7.366, 1.678, 12.391], [6.546, 0.252, 18.7], [5.049, 1.758, 13.56], [5.882, 7.649, 19.074], [8.717, 1.62, 13.72], [7.418, 0.477, 20.302], [4.232, 4.09, 18.732], [2.639, 2.901, 10.366], [5.081, 9.618, 12.793], [2.563, 7.059, 11.494], [8.097, 10.349, 14.293], [4.259, 4.078, 15.244]]}, "structure_after_r2SCAN": {"cell_angstrom": [10.5, 10.5, 30.0], "elements": "O O O O O Si Si O Si Si Si O Si Si O O O Si O Si Si O O Si Si Si O O O O O Si O O O O O O O O Si O O O Si O O O O O O O O Si O O O Si Si O Si Si Si O Si O Si O O O O O Hf O O O Hf O Hf O O O O O O O Hf O O O Hf Hf O O O O Hf O O O O O O Hf Hf O Hf O Hf O O Hf O O Hf Hf O O Hf O Hf O Hf O Hf O Hf O O Hf O Hf O O Hf O O O O O O O Hf Hf O O Ta O Ta O Ta Lu Lu O O O O O O O O O Ta Ta O O O Ta O O", "tags": "10101100000011110010110100110001001100111010000101011100101101001011011021122222121211221221222121211111111222211122211221121112221212122121121111111111111111111111111111", "positions_angstrom": [[9.288, 7.513, 10.429], [6.463, 9.793, 5.495], [8.268, 6.276, 12.505], [7.145, 3.904, 5.876], [10.412, 3.1, 16.983], [9.382, 0.804, 9.28], [5.062, 9.721, 6.333], [4.737, 3.018, 6.419], [2.286, 0.317, 6.413], [1.471, 7.931, 7.682], [6.609, 5.971, 8.768], [3.157, 4.156, 8.149], [1.182, 3.307, 16.001], [8.482, 6.184, 10.918], [1.167, 8.064, 9.278], [3.052, 7.056, 18.293], [5.326, 6.929, 8.394], [5.747, 4.28, 6.611], [2.33, 6.742, 15.075], [3.699, 2.698, 7.609], [0.053, 8.536, 10.398], [5.188, 2.897, 11.227], [3.79, 0.089, 5.777], [6.271, 2.812, 12.437], [8.681, 3.822, 6.444], [6.807, 9.943, 8.762], [10.034, 10.042, 10.087], [2.028, 3.282, 13.029], [4.597, 8.189, 6.223], [6.177, 4.528, 8.162], [0.676, 4.201, 8.788], [4.081, 2.071, 10.373], [8.748, 3.639, 8.064], [8.982, 10.395, 5.556], [0.723, 4.531, 14.928], [6.954, 6.081, 10.322], [1.889, 9.407, 7.124], [8.011, 6.479, 8.048], [9.784, 2.221, 9.984], [7.755, 0.679, 9.257], [2.188, 4.223, 9.436], [4.516, 2.015, 8.828], [3.033, 0.847, 13.447], [9.978, 0.842, 7.772], [9.97, 1.032, 6.156], [5.452, 10.163, 7.872], [8.366, 7.775, 5.733], [1.085, 5.802, 12.545], [2.732, 6.909, 7.43], [0.978, 8.312, 11.721], [0.962, 0.732, 5.549], [10.868, 1.19, 12.886], [4.029, 0.509, 10.808], [0.858, 4.403, 13.238], [9.45, 2.54, 5.797], [2.49, 1.681, 7.286], [6.62, 4.26, 13.051], [7.912, 9.303, 6.074], [4.768, 9.561, 11.097], [6.12, 9.374, 10.154], [9.066, 6.73, 6.788], [7.289, 5.626, 13.64], [4.341, 6.862, 7.084], [4.889, 5.607, 6.179], [1.712, 1.768, 13.563], [9.337, 5.275, 6.106], [9.719, 3.725, 9.346], [3.682, 8.358, 10.854], [0.046, 7.358, 7.118], [2.484, 5.632, 10.2], [9.226, 4.834, 10.404], [7.828, 9.237, 7.708], [9.371, 9.929, 22.612], [1.082, 0.763, 18.749], [1.352, 1.938, 15.142], [-0.017, 1.179, 22.332], [6.702, 8.179, 23.703], [5.551, 2.929, 24.142], [4.111, 2.927, 22.622], [2.743, 9.921, 24.084], [3.713, 10.045, 20.548], [0.298, 6.43, 24.148], [6.403, 4.058, 16.748], [5.551, 6.432, 24.142], [8.827, 8.479, 18.857], [6.604, 2.757, 20.302], [6.703, 4.68, 23.708], [2.741, 6.424, 24.096], [8.997, 6.342, 20.37], [-0.016, 4.677, 22.335], [9.368, 2.929, 22.614], [2.888, 8.311, 19.898], [2.706, 1.178, 22.137], [5.231, 4.677, 22.326], [2.742, 2.92, 24.101], [0.92, 8.474, 19.574], [9.369, 6.429, 22.611], [4.079, 1.663, 18.213], [0.299, 2.926, 24.152], [9.395, 10.446, 16.608], [6.609, 6.012, 19.494], [3.271, 9.597, 18.149], [8.824, 8.11, 14.983], [2.893, 1.319, 19.782], [8.359, 4.033, 16.419], [0.481, 8.081, 17.053], [7.3, 7.967, 19.988], [5.232, 8.175, 22.316], [4.114, 6.425, 22.621], [2.708, 8.165, 22.136], [7.99, 2.933, 24.08], [4.972, 6.471, 18.249], [4.774, 1.476, 15.856], [3.894, 6.474, 20.486], [1.451, 8.174, 23.721], [1.449, 4.674, 23.728], [7.959, 4.679, 22.123], [6.873, 9.876, 20.616], [2.85, 4.62, 19.986], [7.958, 1.183, 22.123], [6.7, 1.18, 23.705], [9.357, 3.127, 20.595], [10.318, 2.49, 18.962], [7.99, 9.93, 24.072], [10.292, 6.737, 18.835], [1.146, 5.561, 19.484], [4.503, 3.281, 16.827], [2.706, 4.667, 22.144], [0.3, 9.927, 24.149], [4.116, 9.926, 22.614], [6.023, 6.537, 14.049], [1.451, 1.175, 23.723], [3.85, 9.627, 15.507], [-0.013, 8.18, 22.327], [7.708, 4.379, 20.062], [5.551, 9.929, 24.135], [7.991, 6.433, 24.075], [9.536, 5.758, 17.203], [7.961, 8.177, 22.12], [2.488, 3.642, 16.817], [3.869, 2.909, 20.575], [5.229, 1.179, 22.32], [4.919, 10.478, 17.317], [10.321, 9.762, 18.257], [8.597, 2.588, 14.949], [1.574, 2.989, 19.727], [4.669, 0.283, 14.196], [8.33, 5.389, 14.879], [8.235, 9.809, 15.283], [6.39, 9.967, 15.668], [4.19, 6.155, 14.648], [2.657, 8.195, 16.568], [-0.195, 6.668, 15.427], [9.155, 0.736, 19.368], [9.956, 3.711, 12.836], [3.635, 6.539, 12.798], [8.489, 3.55, 18.414], [4.701, 6.97, 16.324], [7.737, 2.218, 11.976], [6.556, 0.682, 18.302], [5.706, 1.757, 13.509], [5.726, 8.313, 18.723], [9.115, 2.016, 13.259], [7.336, 1.034, 19.939], [4.265, 4.56, 18.476], [2.653, 2.927, 10.35], [5.139, 9.621, 12.7], [2.423, 7.008, 11.508], [8.518, 10.685, 13.668], [4.237, 4.396, 15.011]]}, "run_times": ["melt and quench of 2 cells with the learned potential PET-MAD, 64 runs (170 atoms): 3,289 to 6,056 s each on 4 vCPUs (AMD EPYC, Intel Xeon).", "r²SCAN relaxation, 127 runs (170 atoms): 133 to 1,243 s each on 16 vCPUs (AMD EPYC, Intel Xeon).", "HSE06 single point, 4 runs (170 atoms): 658 to 1,104 s each on 16 vCPUs (AMD EPYC, Intel Xeon)."]}